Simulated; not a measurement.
{"formula": "Tl6OsF12", "space_group": "P-1", "property": "a calculation that gave no result", "of": {"calculation": "a calculation of field gradients", "settings": {"element": "Os", "spin_orbit": false}}, "method": {"name": "a calculation of field gradients, for the crystal as relaxed in r²SCAN", "program": "dft"}, "notes": ["The remaining notes are on the crystal's structure and ground state.", "With spin–orbit coupling a gap in r²SCAN is usually too narrow, so it needn't be nearer the real one than the gap without.", "The magnetic orders were compared without spin–orbit coupling, which is strong on Os, and can change which is lowest.", "r²SCAN can choose the wrong magnetic order, or give one to a crystal that really has none."], "caution": "The crystal's structure or ground state is in some doubt; see the notes after the results.", "structure": {"cell": {"a": 6.879, "b": 7.622, "c": 14.944, "alpha": 97.96, "beta": 103.24, "gamma": 97.31}, "sites": [["Tl", "2i", 0.0639, 0.3121, 0.333], ["Tl", "2i", 0.1479, 0.33, 0.8318], ["Tl", "2i", 0.163, 0.8278, 0.4341], ["Tl", "2i", 0.2033, 0.8728, 0.9458], ["Tl", "2i", 0.3001, 0.4907, 0.0942], ["Tl", "2i", 0.3892, 0.3429, 0.5914], ["Os", "2i", 0.4533, 0.0857, 0.2687], ["F", "2i", 0.0046, 0.2956, 0.9685], ["F", "2i", 0.0198, 0.3705, 0.1951], ["F", "2i", 0.0443, 0.1611, 0.4434], ["F", "2i", 0.1167, 0.477, 0.6486], ["F", "2i", 0.1678, 0.0412, 0.2736], ["F", "2i", 0.2601, 0.8743, 0.7355], ["F", "2i", 0.2755, 0.5011, 0.4508], ["F", "2i", 0.3495, 0.5971, 0.9452], ["F", "2i", 0.3727, 0.1073, 0.1417], ["F", "2i", 0.4122, 0.3345, 0.3063], ["F", "2i", 0.4712, 0.9309, 0.6014], ["F", "2i", 0.479, 0.8356, 0.2362]], "relaxed_in": "r²SCAN", "starting_structure": "a calculated one from the Alexandria database"}, "ground_state": {"method": "r²SCAN", "program": "dft", "energy_above_hull_meV_per_atom": 56, "magnetic_order": "ferromagnetic", "kind_of_order_is_decided_in_this_method": false}, "notes_on_the_results": {"notes": ["It was stopped before it finished.", "The remaining notes are on the crystal's structure and ground state.", "The crystal's relaxation began in space group R-3 with 19 atoms in the primitive cell, and didn't keep that symmetry.", "The magnetic order is undecided, since the lowest states are too close to rank with confidence.", "The ground state's band edges weren't searched for again with spin–orbit coupling, so its gap with that may be too wide.", "Without a U, the gap in r²SCAN of a compound with moments on an open d shell can be several times too narrow."]}, "run_times": {"this_calculation": ["r²SCAN single point with electric field gradients, out of memory (76 atoms, 128 k-points, spin-polarised, 800 eV cutoff): 8 s on 32 vCPUs (Intel Xeon)."]}}